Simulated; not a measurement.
{"kind": "the pinning of a ferroelectric domain wall by a point defect", "material": "Hf₀.₅Zr₀.₅O₂ (ordered, in planes that alternate along c)", "phase": "the polar orthorhombic phase (Pca2₁), with its long axis a, its polar and spacer layers of oxygen stacked along b, and its polar axis c. Its non-polar parent is taken as the cubic fluorite", "condition": "on its own relaxed lattice", "wall": "180° wall on (010), with the tetragonal pattern reversed and the polar layers in register, which is locally Pbca", "domains": "B is A under the operation (a,b,−c) about a cation's site of the cubic fluorite. The tetragonal pattern is the oxygen columns' alternating shift along a.", "route": "As the wall moves, the threefold oxygens pass through the cations' plane, into the next tetrahedron along c. A layer that is half switched shears towards the monoclinic phase, and isn't counted as a form of this wall.", "defect": "Y in place of Hf paired with a vacancy of O, with a charge of +1", "site": "at (0, 0, 0) and (0.25, −0.25, 0.25) of the non-polar parent's cell. The oxygen's site has 3 cation neighbours in A and 3 in B", "method": "Plane-wave PAW DFT at 0 K, with no applied field and no zero-point energy, in our DFT code, whose builds are named with the runs below. The main method is r²SCAN+rVV10, on whose forces the structures were relaxed. The periodic cell has 168 sites and two walls, and is 35 Å long. Its vectors are held at the clean cell's, midway through a step. The defect repeats every 7.3 Å along the wall, one to 53 Å², and every energy is for that area. A uniform background balances its charge, with no correction. Its images make a charged sheet, whose field can attract a wall that is more polarisable than a domain. One wall was put at 4 places, 5.0 Å apart. At each, the defect began on its own site, wherever the switching had carried that, and its diffusion wasn't searched. Deep in a domain the defect lies 12.0 Å or more from either wall. Each time DFT relaxed it, the learned potential PET-MAD then relaxed 11 shaken copies, and DFT tried the lowest other forms that it found, and those from the wall's other places, if any. PET-MAD also relaxed up to 22 starts each time with one nearby oxygen moved by about 1 Å. DFT tried up to three low forms from those, and any like forms from the other places, short of a hop, which lowered none of the structures. Switching carries one part of the defect along, and a wall that leaves it behind wasn't calculated. A wall's stated distance leaves out any slide or lean of under a fifth of a step. At its lowest place, the host's moves and any empty site count from a clean cell whose wall lies only about there, which can shift them by 0.1 Å or more. A climbing elastic band joins each place to the next. It began on the clean wall's path, and on another too where PET-MAD found a lower one from other orders of the moving rows. The values in r²SCAN, PBEsol, LDA and HSE06 are single points on the main method's structures, stretched to each one's own lattice, which tend to agree better than separate relaxations would. VASP 6.6.1 repeated the main method's points, with its own PAW potentials at 600 eV. Our DFT code's energies are on a shifted 2×2×1 k-mesh, at a cutoff of 540 eV (510 in HSE06). Its search for lower electronic states was on for each of those points, which were closed shells, without spin.", "numerical_checks": "For 55 cases in AlN, GaN and ZnO, a cell of 1.5 or 2 times the area, with longer columns, changed 54 bindings by 0.012 eV on average (7% of their mean size, and 0.15 eV at most, though some under 0.04 eV rose by half or more), and one by 0.22 eV, or 46% (GaN's N vacancy with a charge of +3, which took another form in the wider cell). But the barrier through the defect, less the clean wall's, fell in 46 of the 47 that have one, on average by about 100% of its mean size, and in nine enough to change its sign. For three defects in PbTiO₃, at 2.25 times the area, those two changes were 27% and 87%. For six at HfO₂'s Pbca wall, at twice the area, they were 7% and 104%, and for a charged vacancy the second changed sign. At another of HfO₂'s (010) walls three bindings fell by 8 to 38%, most for a charged vacancy that had held the wall partway through a step. So barriers, and such bindings, hold only for the cell that is named. Other walls of fluorites, and the niobates, hadn't been compared so. In 16 cases VASP's bindings on the same structures differed by 4% on average. Three times as many shaken copies changed none of 15 defects in AlN, HfO₂ and PbTiO₃ by over 1 meV, but shakes can miss a lower form altogether. Only fluorites can have had such starts, and the method says if they did. ", "series": ["The 180° wall on (010), with the tetragonal pattern reversed and the polar layers in register, which is locally Pbca, moving so that the threefold oxygens pass through the cations' plane, into the next tetrahedron along c, in Hf₀.₅Zr₀.₅O₂ (ordered, in planes that alternate along c), on its own relaxed lattice, with a defect at (0, 0, 0) and (0.25, −0.25, 0.25) of the non-polar parent's cell, in a supercell of 168 sites, changing the defect", "The 180° wall on (010), with the tetragonal pattern reversed and the polar layers in register, which is locally Pbca, moving so that the threefold oxygens pass through the cations' plane, into the next tetrahedron along c, with Y in place of a cation paired with a vacancy of O, with a charge of +1, at (0, 0, 0) and (0.25, −0.25, 0.25) of the non-polar parent's cell, in a supercell of 168 sites, changing the crystal"], "lab_check": "No measured wall energy, barrier or binding energy was found for HfO₂ or ZrO₂, so these values are unchecked. Of the first twelve 180° walls calculated in Hf₀.₅Zr₀.₅O₂, the main method's lowest is the one that is locally Pbca, which is the one that has been imaged (PMC8814215). That is a weak test, since earlier calculations agree. A preprint's line scans find more La at two of HfO₂'s walls than in the domains (arXiv:2603.15041), and our mark, set beforehand, was that La paired with a vacancy binds by over 0.05 eV at more than half of the walls. It does so at four of the six that were calculated, one of them by only 0.07 eV, and the other two give no binding, since the vacancy hops. That too is weak, as it tests only a sign, and our rule for telling a hop was settled after those runs.", "frame": "The wall lies in the xy plane, with the domain A above it and B below, and a step moves it upwards, so that B grows. From the non-polar parent, A's cations are shifted against its anions towards +x, and B's towards −x, and at a 90° wall both towards +z as well. A row is a line of atoms along x.", "meanings": "The binding energy is how far the lowest of the wall's places lies below the defect deep in the domain that it prefers. It's about zero or negative for a defect that repels the wall. It's counted from the named site, and another may be far lower even in a domain. The highest climb is the largest rise from any place to a later one as the wall passes, where steps beyond those calculated are taken to have the clean barrier.", "binding_energy_eV": {"r²SCAN+rVV10": 0.031, "r²SCAN": 0.035, "PBEsol": 0.033, "LDA": 0.031, "HSE06": 0.024, "r²SCAN+rVV10 in VASP": 0.028}, "energy_deep_in_B_less_that_deep_in_A_eV": {"r²SCAN+rVV10": 0.0, "r²SCAN": 0.0, "PBEsol": 0.0, "LDA": 0.0, "HSE06": 0.0, "r²SCAN+rVV10 in VASP": 0.0}, "clean_wall's_barrier_eV": {"r²SCAN+rVV10": 0.743, "r²SCAN": 0.774, "PBEsol": 0.729, "LDA": 0.766, "HSE06": 0.849, "r²SCAN+rVV10 in VASP": 0.757}, "barrier_of_the_step_through_the_defect_upwards_and_downwards_eV": {"r²SCAN+rVV10": [1.021, 0.907], "r²SCAN": [1.036, 0.928], "PBEsol": [0.984, 0.876], "LDA": [1.04, 0.925], "HSE06": [1.095, 1.004], "r²SCAN+rVV10 in VASP": [1.039, 0.929]}, "highest_climb_to_pass_the_defect_upwards_and_downwards_eV": {"r²SCAN+rVV10": [1.021, 0.989], "r²SCAN": [1.036, 1.001], "PBEsol": [0.984, 0.951], "LDA": [1.04, 1.009], "HSE06": [1.095, 1.071], "r²SCAN+rVV10 in VASP": [1.039, 1.011]}, "agreement": "The methods agree on the sign of the defect's binding energy to the wall, and span 31% of the largest value. The methods agree on the sign of the barrier of the step through the defect, as the mean of its two directions, less the clean wall's, and span 10% of the largest value. The methods agree on the sign of the highest climb to pass the defect, in the harder direction, less the clean wall's barrier, and span 12% of the largest value.", "as_the_wall_passes": {"states": ["defect deep in A", "wall 8.2 Å below the pair's middle", "top of band 1", "wall 3.2 Å below the pair's middle", "top of band 2", "wall 1.9 Å above the pair's middle", "top of band 3", "wall 6.9 Å above the pair's middle", "defect deep in B"], "energies_eV": {"r²SCAN+rVV10": [0.0, -0.008, 0.749, -0.031, 0.989, 0.082, 0.869, 0.024, 0.0], "r²SCAN": [0.0, -0.01, 0.781, -0.035, 1.001, 0.073, 0.9, 0.026, 0.0], "PBEsol": [0.0, -0.008, 0.731, -0.033, 0.95, 0.074, 0.838, 0.023, 0.0], "LDA": [0.0, -0.006, 0.765, -0.031, 1.009, 0.084, 0.87, 0.022, 0.0], "HSE06": [0.0, -0.01, 0.859, -0.025, 1.07, 0.066, 0.972, 0.029, 0.0], "r²SCAN+rVV10 in VASP": [0.0, -0.007, 0.763, -0.029, 1.011, 0.081, 0.88, 0.023, 0.0]}}, "in_r²SCAN+rVV10": {"clean_wall_energy_mJ_per_m2": -31, "single_domain": {"lattice_Å": {"a": 5.251, "b": 5.039, "c": 5.063}, "change_of_polarisation_as_the_wall_passes_by_Berry_phases_µC_per_cm2": 134.4}, "deep_in_A": {"Y in place of Hf": {"distances_to_the_nearest_counter_ions_Å": [2.12, 2.13, 2.22, 2.23, 2.29, 2.33, 2.99, 3.45], "Bader_charge": 2.22}, "a vacancy of O": {"distances_of_the_nearest_counter_ions_from_the_empty_site_Å": [2.29, 2.32, 2.37, 3.23]}, "from_the_first_part_to_the_second_Å": [0.75, 1.9, -1.03], "furthest_move_of_a_host_atom": "Hf, by 0.29 Å"}, "deep_in_B": {"Y in place of Hf": {"distances_to_the_nearest_counter_ions_Å": [2.12, 2.13, 2.22, 2.23, 2.29, 2.33, 2.99, 3.45], "Bader_charge": 2.22}, "a vacancy of O": {"distances_of_the_nearest_counter_ions_from_the_empty_site_Å": [2.29, 2.32, 2.36, 3.23]}, "from_the_first_part_to_the_second_Å": [-0.75, 1.91, -1.03], "furthest_move_of_a_host_atom": "Hf, by 0.29 Å"}, "at_the_lowest_of_the_wall's_places": {"Y in place of Hf": {"distances_to_the_nearest_counter_ions_Å": [2.12, 2.14, 2.22, 2.25, 2.28, 2.32, 3.08, 3.41], "Bader_charge": 2.22}, "a vacancy of O": {"distances_of_the_nearest_counter_ions_from_the_empty_site_Å": [2.28, 2.32, 2.39, 3.31]}, "from_the_first_part_to_the_second_Å": [0.69, 1.93, -1.01], "furthest_move_of_a_host_atom": "Hf, by 0.29 Å"}}, "from_the_last_filled_level_to_the_first_empty_one_on_the_k-mesh_deep_in_A_deep_in_B_and_at_the_lowest_place_eV": {"about": "The charged sheet bends the bands across this cell, which can narrow these by 1 eV or more, and in a squat cell its images can widen them. So they're neither the crystal's gap nor a lone defect's level.", "r²SCAN+rVV10": [3.48, 3.48, 3.39], "HSE06": [4.56, 4.56, 4.47], "with_the_walls_and_no_defect": {"r²SCAN+rVV10": 4.6, "HSE06": 5.72}}, "structure_in_r²SCAN+rVV10": {"about": "The atoms within 3.9 Å of the first-named part of the defect at the lowest of the wall's places, in Å from it.", "atoms": ["Y 0.000 0.000 0.000", "O -1.244 -1.326 1.083", "O 0.777 -0.677 -1.875", "O 1.353 1.285 1.205", "O -1.836 0.739 -1.076", "O 1.331 -1.530 1.041", "O -1.246 1.398 1.369", "O -1.728 -1.918 -1.687", "O 3.183 0.697 -0.993", "Zr -2.501 -0.182 2.400", "Zr -2.498 2.422 -0.017", "O 0.743 -0.730 3.322", "Hf 0.079 -2.524 2.405", "Zr 2.573 -0.200 2.349", "O 0.663 -3.365 -1.028", "Hf 0.049 2.755 2.315", "Zr -2.320 -2.773 0.097", "Hf 0.068 -2.446 -2.762", "Zr -2.471 -0.189 -2.743", "Zr 2.743 2.478 0.097", "Zr 2.582 -0.166 -2.739", "Zr 2.564 -2.829 -0.017"]}, "run_times": ["r²SCAN+rVV10 relaxation of the unit cell in our DFT code, with starts or steps proposed by the learned potential PET-MAD, and its Berry phases (12 atoms): 55 s on 8 vCPUs (AMD EPYC).", "r²SCAN+rVV10 relaxations and elastic bands of a clean wall in our DFT code, with starts or steps proposed by the learned potential PET-MAD (84 atoms): 2,424 s on 8 vCPUs (AMD EPYC).", "r²SCAN+rVV10 single points in our DFT code, with a search for lower electronic states (84 atoms): 437 s on 8 vCPUs (AMD EPYC).", "r²SCAN+rVV10 relaxations and elastic bands of the clean wall in the defect's cell, in our DFT code, with starts or steps proposed by the learned potential PET-MAD (168 atoms): 2,375 s on 16 vCPUs (AMD EPYC).", "r²SCAN+rVV10 relaxations of the defect with the wall at one place, in our DFT code, with starts or steps proposed by the learned potential PET-MAD (167 atoms): 259 s on 8 vCPUs (AMD EPYC).", "r²SCAN+rVV10 relaxations of the defect with the wall at one place, in our DFT code, with starts or steps proposed by the learned potential PET-MAD, 5 runs (167 atoms): 220 to 343 s each on 16 vCPUs (AMD EPYC).", "r²SCAN+rVV10 relaxations in our DFT code, where the defect's forms at the wall's places differed, from each other's: 5 s on 16 vCPUs (AMD EPYC).", "a search by the learned potential PET-MAD for forms of the defect with one anion moved far, and r²SCAN+rVV10 relaxations in our DFT code of any low ones, 6 runs: 201 to 334 s each on 16 vCPUs (AMD EPYC, Intel Xeon, Intel Xeon 6975P-C, Intel Xeon Platinum 8488C).", "r²SCAN+rVV10 elastic bands of one step of the wall, in our DFT code, with starts or steps proposed by the learned potential PET-MAD, 3 runs (167 atoms): 914 to 1,266 s each on 16 vCPUs (AMD EPYC, Intel Xeon).", "r²SCAN+rVV10 single points in our DFT code, with a search for lower electronic states, 2 runs (167 to 168 atoms): 890 to 1,446 s each on 16 vCPUs (AMD EPYC).", "r²SCAN relaxation of the unit cell in our DFT code, with starts or steps proposed by the learned potential PET-MAD, and its Berry phases (12 atoms): 61 s on 8 vCPUs (AMD EPYC).", "r²SCAN single points in our DFT code, with a search for lower electronic states, 2 runs (167 to 168 atoms): 510 to 1,423 s each on 16 vCPUs (AMD EPYC).", "PBEsol relaxation of the unit cell in our DFT code, with starts or steps proposed by the learned potential PET-MAD, and its Berry phases (12 atoms): 62 s on 8 vCPUs (AMD EPYC).", "PBEsol single points in our DFT code, with a search for lower electronic states, 2 runs (167 to 168 atoms): 117 to 328 s each on 16 vCPUs (AMD EPYC).", "LDA relaxation of the unit cell in our DFT code, with starts or steps proposed by the learned potential PET-MAD, and its Berry phases (12 atoms): 55 s on 8 vCPUs (AMD EPYC).", "LDA single points in our DFT code, with a search for lower electronic states, 2 runs (167 to 168 atoms): 130 to 309 s each on 16 vCPUs (AMD EPYC).", "HSE06 relaxation of the unit cell in our DFT code, with starts or steps proposed by the learned potential PET-MAD (12 atoms): 60 s on 8 vCPUs (AMD EPYC).", "HSE06 single points in our DFT code, with a search for lower electronic states, 2 runs (167 to 168 atoms): 93 to 157 s each on one H200."]}